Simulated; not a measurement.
{"formula": "ZnWO4", "space_group": "C2/c", "property": "one free layer's structure and bands, and the energy to peel it off the crystal", "method": {"name": "r²SCAN+rVV10, with HSE06 for the gap that is marked so", "program": "dft", "known_error": "In our tests its exfoliation energies lay within the wide scatter of measurements for three crystals and 35% under the one measurement for a fourth, the gaps of 11 monolayers were on average a fifth narrower than tunnelling spectra give on a substrate (which itself narrows them), and the ionisation energies of three dichalcogenides were within 0.15 eV of the usual values on a substrate, so that with the narrow gaps their affinities came out 0.4 to 0.6 eV too large, while wide-gap BN's ionisation energy was 1.5 eV too small. Those tests were all without HSE06."}, "notes": ["Here k is in the reciprocal vectors of the layer's cell.", "The layer's other figures leave out spin–orbit coupling.", "The shortest contact between the crystal's layers is O–O.", "The layer was relaxed with about 14 Å of vacuum between its images, keeping its symmetry, and wasn't tested for distortions or unstable vibrations. Its cell is converged to about 0.3% by its stress, with any steps made between relaxations in fixed cells.", "The space group and the ground state are the bulk crystal's, as are the sizes of the errors in the later notes, though their warnings about the method hold for the layer too.", "The remaining notes are on the crystal's structure and ground state.", "In a wide-gap oxide of Ti, V, Nb, Ta, Mo or W, the gap in r²SCAN+rVV10 is typically 0 to 15% below the measured edge of absorption, by our tests."], "caution": "Some of these results are doubtful; see the notes after them.", "structure": {"free_layer": {"layer_group_in_its_standard_setting": "p112/a", "cell": {"a": 4.759, "b": 4.787, "gamma": 96.1}, "columns": ["element", "x", "y", "height_Å"], "atoms": [["Zn", 0.75, 0.0, -1.454], ["Zn", 0.25, 0.0, 1.454], ["W", 0.25, 0.5, -1.138], ["W", 0.75, 0.5, 1.138], ["O", 0.0531, 0.2594, -2.212], ["O", 0.4469, 0.7406, -2.212], ["O", 0.5354, 0.2784, -0.568], ["O", 0.9646, 0.7216, -0.568], ["O", 0.0354, 0.2784, 0.568], ["O", 0.4646, 0.7216, 0.568], ["O", 0.5531, 0.2594, 2.212], ["O", 0.9469, 0.7406, 2.212]], "relaxed_in": "r²SCAN+rVV10"}, "bulk_crystal": {"cell": {"a": 6.424, "b": 12.383, "c": 4.757, "beta": 131.7}, "sites": [["Zn", "4e", 0, 0.119, 0.25], ["W", "4e", 0, 0.5914, 0.25], ["O", "8f", 0.2251, 0.4551, 0.2557], ["O", "8f", 0.2282, 0.3222, 0.7672]], "relaxed_in": "r²SCAN+rVV10", "starting_structure": "a calculated one from the Alexandria database"}}, "values": {"exfoliation_energy_meV_per_Å2": 26.6, "exfoliation_energy_meV_per_atom": 51, "exfoliation_energy_from_a_better_stacking_meV_per_Å2": 33.2, "layer_band_gap_eV": 4.0, "layer_gap_is_direct": false, "layer_least_direct_gap_eV": 4.23, "layer_valence_top_at": "a point near k = (0.35, 0.19)", "layer_conduction_bottom_at": "a point near k = (0.22, −0.2)", "layer_band_gap_hse06_eV": 5.22, "layer_band_gap_with_spin_orbit_eV": 3.87, "layer_ionisation_energy_eV": 7.94, "layer_electron_affinity_eV": 3.94, "layer_magnetic_order": "none", "layer_thickness_between_outermost_nuclei_Å": 4.42, "layer_strain_when_freed_percent": {"least": -0.8, "greatest": 0.1}, "layer_spacing_in_the_crystal_Å": 6.19, "shortest_contact_between_layers_Å": 2.71}, "ground_state": {"method": "r²SCAN+rVV10", "program": "dft", "energy_above_hull_meV_per_atom": 67, "magnetic_order": "none"}, "notes_on_the_results": {"notes": ["By an estimate from runs of rigid layers, the crystal would gain 6.6 meV/Å² by sliding its layers to another stacking.", "Where the edges lie is less sure than the gap, since other valleys may come close.", "In HSE06, by the DFT code, at the same positions and without spin–orbit coupling, the layer's gap is 5.22 eV, indirect by 0.17 eV. The crystal's gap in HSE06 is 4.70 eV.", "In the DFT code's r²SCAN+rVV10, the layer's gap is 3.87 eV with spin–orbit coupling and 4.00 eV without.", "The remaining notes are on the crystal's structure and ground state.", "The crystal lies 67 meV per atom above another structure of this formula, a measured one (COD 1520641) in space group P2/c."]}, "run_times": {"this_property": ["r²SCAN+rVV10 single point, 7 runs (12 atoms): from 7 s (5×5×5 k-mesh) to 13 s (25 k-points, cell with vacuum) on 4 vCPUs (AMD EPYC), summing to 68 s.", "r²SCAN+rVV10 single point, 5 runs (12 atoms, 5×5×5 k-mesh): 3 to 7 s each on 16 vCPUs (AMD EPYC), summing to 25 s.", "r²SCAN+rVV10 relaxation in a fixed cell, 5 runs (12 atoms, 25 k-points, cell with vacuum): from 5 s (6 steps) to 12 s (7 steps) on 16 vCPUs (AMD EPYC), summing to 39 s.", "r²SCAN+rVV10 single point with band energies, 6 runs (12 atoms, cell with vacuum): from 6 s (24 k-points, bands at 63 k-points) to 14 s (25 k-points, bands at 63 k-points) on 16 vCPUs, summing to 56 s.", "HSE06 single point with band energies, 2 runs (12 atoms): 14 s (45 k-points, bands at 2 k-points) and 22 s (15 k-points, bands at 5 k-points, cell with vacuum) on 16 vCPUs.", "r²SCAN+rVV10+SOC single point with band energies, 2 runs (12 atoms, 16 k-points, cell with vacuum): 9 s (bands at 17 k-points) and 10 s (with a search for the band edges over many further k-points) on 16 vCPUs (AMD EPYC).", "Together these used 51 vCPU-minutes."]}}